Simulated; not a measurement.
{"formula": "Sc4Ni3Ga", "space_group": "R-3m", "property": "orbital make-up of the electronic states", "method": {"name": "r²SCAN, with Löwdin's projections of the states", "program": "our DFT code", "known_error": "In our tests on 61 crystals, our DFT code and VASP agreed within 0.05 eV on a centre and 1 point on a share nine times in ten, but another choice of orbitals often changes a share by 10 to 60% of itself, and typically moves a centre by 0.1 eV, or by 0.3 for an early metal's d and 0.7 for a metal's p."}, "notes": ["Our DFT code projects the states on free atoms' orbitals, made orthogonal by Löwdin's method, and our own script averages over energy, so counts and shares are approximate.", "A shell's centre is the mean energy of the middle 80% of its filled states, over all its element's atoms, and its marks are the means around their 10% and 90% points. Its count includes its share of the bonds, so a formally empty shell has one too.", "Energies are from the Fermi level, and states are counted down to −12 eV, or −17 for Sc 3d, Ga 4s and Ga 4p. A shell may have gaps between its marks, so its centre is a mean and needn't be a level. Weight in a distant band can pull a mark far out, and the centre too.", "Densities of states are of both spins, and are converged to about 5%, except beside narrow peaks and in dips. Those at the Fermi level are averaged over about 0.1 eV, so beside a steep edge they take in its tail.", "The rest of the states lies in shells that aren't named, such as most elements' outer s, or in no orbital, as between the atoms. Most metals' empty p shells aren't projected on, so their neighbours' counts and shares take in part of that weight.", "The d shell of Sc is wide enough to take in part of the neighbours' states, so its weight in the filled states and at the Fermi level can be too high."], "structure": {"cell": {"a": 4.524, "c": 22.148}, "sites": [["Sc", "6c", 0, 0, 0.12], ["Sc", "6c", 0, 0, 0.371], ["Ni", "3a", 0, 0, 0], ["Ni", "6c", 0, 0, 0.2463], ["Ga", "3b", 0, 0, 0.5]], "relaxed_in": "r²SCAN", "starting_structure": "a calculated one from the Alexandria database"}, "values": {"filled_shells": {"Sc 3d": {"electrons_per_atom": 1.9, "centre_eV": -2.08, "lower_mark_eV": -4.0, "upper_mark_eV": -0.4}, "Ni 3d": {"electrons_per_atom": 8.9, "centre_eV": -2.0, "lower_mark_eV": -2.7, "upper_mark_eV": -1.1}, "Ga 4s": {"electrons_per_atom": 1.3, "centre_eV": -6.75, "lower_mark_eV": -7.9, "upper_mark_eV": -3.3}, "Ga 4p": {"electrons_per_atom": 2.8, "centre_eV": -2.39, "lower_mark_eV": -4.5, "upper_mark_eV": -0.4}}, "states_at_the_fermi_level_per_eV_per_atom": 0.53, "mean_states_per_eV_per_atom_in_ranges_from_the_fermi_level": {"−1.5 to 0 eV": 0.68, "−0.3 to 0 eV": 0.63, "0 to 0.3 eV": 0.57, "0 to 1.5 eV": 0.81}, "shares_at_the_fermi_level_percent": {"Sc 3d": 46, "Ni 3d": 31, "Ga 4p": 6, "the rest": 17}, "states_at_the_fermi_level_per_eV_per_atom_of_its_element": {"Sc 3d": 0.49, "Ni 3d": 0.44, "Ga 4s": 0.02, "Ga 4p": 0.26}}, "ground_state": {"method": "r²SCAN", "program": "our DFT code", "energy_above_hull_meV_per_atom": 23, "magnetic_order": "none"}, "notes_on_the_results": {"notes": ["Within 1.5 eV of the Fermi level the density of states, per eV and atom and averaged over about 0.1 eV, is highest (1.42) at +1.05 eV. It stays above half of that from +0.53 to +1.23 eV. Within 1.5 eV of the Fermi level it is lowest (0.34) at +1.35 eV."]}, "run_times": {"this_property": ["Our DFT code, r²SCAN single point with density of states (8 atoms, 9×9×9 k-mesh, 17×17×17 k-mesh for the density of states): 23 s on 16 vCPUs (AMD EPYC)."]}}